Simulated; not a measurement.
{"formula": "Ca2InBiSb", "space_group": "P2_1/m", "property": "orbital make-up of the electronic states", "method": {"name": "r²SCAN+rVV10, with Löwdin's projections of the states", "program": "our DFT code", "known_error": "In our tests on 61 crystals, our DFT code and VASP agreed within 0.05 eV on a centre and 1 point on a share nine times in ten, but another choice of orbitals often changes a share by 10 to 60% of itself, and typically moves a centre by 0.1 eV, or by 0.3 for an early metal's d and 0.7 for a metal's p."}, "notes": ["Our DFT code projects the states on free atoms' orbitals, made orthogonal by Löwdin's method, and our own script averages over energy, so counts and shares are approximate.", "A shell's centre is the mean energy of the middle 80% of its filled states, over all its element's atoms, and its marks are the means around their 10% and 90% points. Its count includes its share of the bonds, so a formally empty shell has one too.", "Energies are from the Fermi level, and states are counted down to −17 eV. A shell may have gaps between its marks, so its centre is a mean and needn't be a level. Weight in a distant band can pull a mark far out, and the centre too.", "Densities of states are of both spins, and are converged to about 5%, except beside narrow peaks and in dips. Those at the Fermi level are averaged over about 0.1 eV, so beside a steep edge they take in its tail.", "The rest of the states lies in shells that aren't named, such as most elements' outer s, or in no orbital, as between the atoms. Most metals' empty p shells aren't projected on, so their neighbours' counts and shares take in part of that weight.", "The empty d shell of Ca is projected on for the shares, and not for the counts.", "The d shell of Ca is wide enough to take in part of the neighbours' states, so its weight at the Fermi level can be too high.", "These states are calculated without spin–orbit coupling, which would split Bi 6p, In 5p and Sb 5p."], "structure": {"cell": {"a": 8.662, "b": 4.512, "c": 8.73, "beta": 116.11}, "sites": [["Ca", "2e", 0.037, 0.25, 0.3213], ["Ca", "2e", 0.5726, 0.25, 0.7089], ["In", "2e", 0.6152, 0.25, 0.0837], ["Bi", "2e", 0.1488, 0.25, 0.9937], ["Sb", "2e", 0.7237, 0.25, 0.4408]], "relaxed_in": "r²SCAN+rVV10", "starting_structure": "a calculated one from the Alexandria database"}, "values": {"filled_shells": {"In 5s": {"electrons_per_atom": 1.3, "centre_eV": -5.78, "lower_mark_eV": -9.1, "upper_mark_eV": -1.8}, "In 5p": {"electrons_per_atom": 2.2, "centre_eV": null, "lower_mark_eV": null, "upper_mark_eV": -0.9}, "Bi 6s": {"electrons_per_atom": 1.8, "centre_eV": -10.83, "lower_mark_eV": -11.8, "upper_mark_eV": -7.1}, "Bi 6p": {"electrons_per_atom": 3.9, "centre_eV": -2.26, "lower_mark_eV": -4.5, "upper_mark_eV": -0.9}, "Sb 5s": {"electrons_per_atom": 1.7, "centre_eV": -9.48, "lower_mark_eV": -9.7, "upper_mark_eV": -7.2}, "Sb 5p": {"electrons_per_atom": 4.6, "centre_eV": -2.37, "lower_mark_eV": -4.0, "upper_mark_eV": -1.3}}, "states_at_the_fermi_level_per_eV_per_atom": 0.18, "mean_states_per_eV_per_atom_in_ranges_from_the_fermi_level": {"−1.5 to 0 eV": 0.34, "−0.3 to 0 eV": 0.2, "0 to 0.3 eV": 0.17, "0 to 1.5 eV": 0.42}, "shares_at_the_fermi_level_percent": {"Bi 6p": 36, "In 5p": 23, "Ca 3d": 21, "In 5s": 8, "Sb 5p": 5, "Bi 6s": 3, "the rest": 4}, "states_at_the_fermi_level_per_eV_per_atom_of_its_element": {"Ca 3d": 0.091, "In 5s": 0.07, "In 5p": 0.2, "Bi 6s": 0.027, "Bi 6p": 0.32, "Sb 5s": 0.002, "Sb 5p": 0.04}}, "ground_state": {"method": "r²SCAN+rVV10", "program": "our DFT code", "energy_above_hull_meV_per_atom": 32, "magnetic_order": "none"}, "notes_on_the_results": {"notes": ["Part of In 5p lies far down, among the s bands, which pull its lower mark down to −9.5 eV, and can pull its centre too, which comes out at −3.52 eV, so neither is given as a value.", "Within 1.5 eV of the Fermi level the density of states, per eV and atom and averaged over about 0.1 eV, is highest (0.85) at the lower end of that range. Within 1.5 eV of the Fermi level it is lowest (0.15) at −0.45 eV."]}, "run_times": {"this_property": ["Our DFT code, r²SCAN+rVV10 single point with density of states, 2 runs (10 atoms, 200 k-points, 1,215-point k-mesh for the density of states): 47 to 58 s each on 16 vCPUs (AMD EPYC).", "Of these, the runs added for the analysis of the shells (methods run: r²SCAN+rVV10) used 13 vCPU-minutes.", "Of these, the runs added for the analysis of the Fermi level (methods run: r²SCAN+rVV10) used 15 vCPU-minutes.", "A calculation may also rest on runs that weren't added for it."]}}